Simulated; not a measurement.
{"material": "amorphous SiO₂/largely crystalline HfO₂ with an oxide layer of 75% Ge and 25% Gd", "family": "dipole layers between amorphous silica and largely crystalline hafnia", "design": {"dopant": "Gd", "codopant": "Ge", "share": 75}, "added_cations_1e14_per_cm2": {"Gd": 1.81, "Ge": 5.44}, "method": "Learned potentials made this structure. NEP89 quenched the two films, and PET-MAD relaxed them, and then, with every mass set to 25 u, melted the middle of the stack at 5000 K, held it at 3200 K for 4.5 ps, cooled it to 1400 K in 9 ps and then to 100 K, and relaxed it. r²SCAN in VASP at 420 eV (PAW, Γ point, dipole correction) then relaxed it for up to 12 steps, towards 0.12 eV/Å. Atoms tagged 0 stayed where the potentials put them, and those tagged 2 moved as one body. A threshold shift is the vacuum step of a blank, which is the same stack with a layer of HfO₂, less this stack's. The learned potential is poor for open 4f shells, so it melted Y in place of Gd, and only the DFT relaxation tells the two apart. There Gd is trivalent, with its 4f electrons held in the core, so their levels are left out of the gap. Our DFT code has no PAW file of Eu, Gd or Yb with 4f in the core, so VASP calculated these cells. The undoped ones are our DFT code's.", "check_against_measurements": "This method missed its check: for six elements, differences between mean shifts were 0.32 V off, where 0.25 was allowed and predicting no change gives 0.44. That supports a large change's direction, and not its size. The other quantities are unchecked. Measured with Gd alone, in other stacks: about −0.35 V from a cap of unknown dose, though +0.11 V without the gate's silicon overlayer (Caraveo-Frescas et al., Applied Physics Letters, 2012). No measured shift was compared for Ge.", "limits": "There is no silicon channel, gate metal or fixed charge, and the layer was put at the interface by hand. The potentials have no explicit long-range electrostatics. PET-MAD's energies favour large dipoles more than r²SCAN's do, so it probably exaggerates differences between layers. The slab's free faces can set its gap. The melt's height is fixed by an assumed volume for each oxide, which the added thickness mostly repeats.", "note": "This is one small glass. Its step scatters from glass to glass by 0.6 to 1.2 V, depending on the layer, so only the mean of many is a prediction. A state's shares are of its weight inside VASP's PAW spheres, and another division would give other shares.", "zero_of_the_shifts": "The blank only adds HfO₂ to HfO₂, which should shift nothing, yet its vacuum step lies 0.26 ± 0.05 V from that of the stack with no layer, for an unknown cause. So the zero of these shifts is unsure by about that much, and those from the blank were mostly more negative than the measured ones. This layer's mean shift is negative from the blank and positive from the stack with no layer, so the calculation doesn't show which way it moves a threshold.", "threshold_shift_of_all_cells_V": {"mean": -0.176, "standard_error": 0.08, "cells": 125, "mean_from_the_stack_with_no_layer": 0.092}, "r2SCAN": {"vacuum_step_hafnia_less_silica_eV": -1.873, "slab_gap_eV": 4.115, "highest_filled_state_shares": {"Si": 0.0, "O": 0.94, "Hf": 0.03, "Gd": 0.02, "Ge": 0.01}, "lowest_empty_state_shares": {"Si": 0.01, "O": 0.4, "Hf": 0.22, "Gd": 0.06, "Ge": 0.32}, "threshold_shift_V": 0.477, "largest_force_left_eV_per_angstrom": 0.097, "dopants": {"Gd": {"effective_coordination_number": 5.88, "oxygen_bond_angstrom": 2.327, "share_of_its_oxygens_on_Si": 0.15, "share_of_its_oxygens_on_Hf": 0.77}, "Ge": {"effective_coordination_number": 4.28, "oxygen_bond_angstrom": 1.789, "share_of_its_oxygens_on_Si": 0.32, "share_of_its_oxygens_on_Hf": 0.59}}, "Si_O_Si_bridges": 43, "oxygens_on_one_Si": 10, "O_O_bonds": 0}, "structure_from_the_learned_potentials": {"cell_angstrom": [10.5, 10.5, 29.0], "elements": "Si O O Si O O O O O O O O O O Si O O O O Si O Si O Si O O O Si O O Si O Si Si O O O O O Si O O Si Si Si Si Si O O O O O O Si Si O O O Si Si Si Si O O O O O O Si Si O O O O Hf O O Hf Hf O O Hf O O O O O Hf Hf O O Hf Hf O O Hf O O O O O Hf O O O Hf Hf Hf O O Hf O O O Hf O O O O O O O O Hf O Hf Hf Hf Hf O O O O O O O O Hf Hf Hf Hf O O O Gd O O O O Ge O O O O O O O Ge O Ge Ge Ge O Gd O O Ge", "tags": "10011111001101001000000010101101100110010001010000011001001111001111100122122122222111111222112121112121222112121222112211221121211122121222111111111111111111111111111", "positions_angstrom": [[5.759, 5.274, 9.909], [6.033, 1.217, 6.346], [3.886, 8.082, 8.662], [10.178, 5.331, 12.828], [8.77, 9.247, 12.796], [9.139, 6.043, 13.851], [9.934, 0.256, 10.205], [5.179, 3.813, 10.276], [4.447, 2.524, 8.073], [1.002, 2.716, 5.309], [1.919, 2.587, 12.502], [5.984, 1.239, 10.305], [8.086, 0.843, 8.032], [1.326, 7.711, 9.698], [3.244, 1.565, 8.602], [6.092, 9.52, 7.878], [9.373, 4.273, 11.944], [9.304, 9.105, 8.081], [6.905, 5.936, 6.075], [1.547, 9.244, 5.913], [5.449, 5.414, 8.325], [9.769, 4.477, 8.542], [0.288, 3.91, 7.442], [2.596, 6.413, 6.036], [6.586, 8.705, 14.541], [10.462, 9.365, 5.634], [3.063, 0.159, 12.091], [6.982, 0.121, 7.048], [0.829, 4.597, 13.755], [0.356, 6.451, 11.888], [2.14, 1.703, 5.924], [7.221, 2.978, 11.654], [3.687, 6.468, 11.703], [4.805, 9.402, 8.849], [7.857, 9.764, 5.98], [8.943, 3.43, 9.488], [5.063, 6.385, 10.838], [8.753, 5.523, 7.852], [1.642, 5.239, 5.438], [3.064, 1.731, 11.751], [5.622, 3.816, 6.173], [9.032, 7.354, 6.017], [8.516, 5.862, 6.288], [6.38, 10.286, 10.909], [4.952, 2.414, 6.522], [2.438, 9.231, 12.504], [9.152, 8.893, 6.446], [4.192, 6.049, 6.016], [2.104, 0.169, 5.372], [2.278, 7.878, 5.331], [9.487, 4.816, 5.427], [2.857, 1.904, 10.135], [0.901, 9.196, 11.995], [5.515, 5.344, 6.689], [2.284, 7.912, 8.413], [5.211, 9.322, 10.399], [2.138, 6.531, 7.591], [2.01, 1.713, 7.56], [8.804, 10.279, 9.107], [1.109, 6.281, 10.452], [8.222, 3.986, 10.857], [5.717, 2.596, 11.158], [3.814, 0.082, 8.44], [1.738, 9.137, 7.516], [0.208, 5.298, 9.575], [7.709, 9.734, 10.181], [2.577, 5.689, 10.77], [3.244, 8.03, 11.81], [7.468, 9.787, 13.661], [0.465, 4.179, 5.852], [3.65, 2.209, 5.574], [4.452, 8.549, 18.398], [7.339, 10.162, 23.624], [2.091, 3.151, 23.642], [7.298, 8.55, 19.478], [2.091, 10.156, 23.63], [4.534, 6.648, 23.691], [2.639, 8.534, 19.572], [5.963, 3.152, 22.15], [9.778, 3.155, 23.688], [7.338, 3.159, 23.618], [0.718, 10.157, 22.158], [9.78, 6.659, 23.682], [0.88, 3.192, 20.011], [0.916, 7.162, 15.282], [3.447, 0.02, 19.428], [3.308, 10.44, 16.582], [4.592, 6.625, 17.673], [7.097, 4.832, 19.339], [2.091, 6.659, 23.64], [4.534, 3.146, 23.686], [0.72, 3.158, 22.167], [2.578, 4.77, 19.663], [6.651, 3.084, 20.101], [10.104, 4.906, 21.872], [4.932, 0.02, 18.024], [2.127, 8.404, 21.678], [0.171, 9.992, 16.412], [6.126, 10.178, 19.961], [1.659, 1.102, 14.83], [7.375, 8.406, 21.673], [10.126, 9.899, 18.456], [10.102, 8.408, 21.866], [0.936, 6.628, 20.122], [2.13, 4.909, 21.685], [8.633, 8.407, 23.255], [3.383, 1.399, 23.263], [7.59, 1.318, 19.503], [6.441, 6.726, 19.879], [7.377, 4.914, 21.669], [2.155, 1.617, 19.61], [4.534, 10.149, 23.688], [8.642, 10.056, 19.848], [9.78, 10.157, 23.681], [8.63, 1.406, 23.252], [7.374, 1.407, 21.666], [9.33, 1.414, 18.294], [6.834, 9.342, 17.501], [10.102, 1.41, 21.868], [4.847, 1.4, 21.867], [3.39, 6.644, 19.452], [8.006, 0.351, 14.763], [4.852, 4.903, 21.875], [3.383, 8.398, 23.264], [6.428, 6.834, 16.903], [1.995, 8.838, 15.958], [8.63, 4.906, 23.255], [9.923, 0.765, 15.007], [5.964, 10.152, 22.156], [3.483, 2.995, 19.709], [6.375, 1.349, 18.029], [9.754, 5.495, 16.66], [2.127, 1.411, 21.678], [4.851, 8.4, 21.873], [9.121, 8.015, 18.589], [7.34, 6.658, 23.634], [9.08, 4.981, 19.069], [0.721, 6.657, 22.163], [5.969, 6.653, 22.161], [3.386, 4.9, 23.268], [10.392, 6.411, 18.48], [3.306, 7.328, 16.304], [10.224, 2.693, 15.339], [4.86, 4.783, 18.713], [10.29, 3.372, 17.609], [10.19, 1.009, 13.053], [8.834, 8.046, 15.834], [3.75, 5.834, 13.163], [1.29, 8.361, 18.065], [5.194, 3.7, 17.27], [2.482, 9.05, 14.103], [1.567, 1.869, 17.623], [4.538, 2.282, 12.221], [0.952, 10.191, 19.936], [1.411, 4.976, 18.041], [6.466, 10.357, 12.517], [7.34, 5.262, 10.348], [9.75, 6.638, 15.358], [4.315, 2.157, 16.979], [1.248, 2.836, 14.115], [2.689, 1.678, 16.238], [7.126, 8.226, 16.146], [4.436, 4.95, 16.269], [2.74, 5.583, 14.954], [2.472, 3.332, 15.345], [6.924, 3.935, 17.477], [10.007, 10.198, 11.903]]}, "structure_after_r2SCAN": {"cell_angstrom": [10.5, 10.5, 29.0], "elements": "Si O O Si O O O O O O O O O O Si O O O O Si O Si O Si O O O Si O O Si O Si Si O O O O O Si O O Si Si Si Si Si O O O O O O Si Si O O O Si Si Si Si O O O O O O Si Si O O O O Hf O O Hf Hf O O Hf O O O O O Hf Hf O O Hf Hf O O Hf O O O O O Hf O O O Hf Hf Hf O O Hf O O O Hf O O O O O O O O Hf O Hf Hf Hf Hf O O O O O O O O Hf Hf Hf Hf O O O Gd O O O O Ge O O O O O O O Ge O Ge Ge Ge O Gd O O Ge", "tags": "10011111001101001000000010101101100110010001010000011001001111001111100122122122222111111222112121112121222112121222112211221121211122121222111111111111111111111111111", "positions_angstrom": [[5.79, 5.308, 9.899], [6.033, 1.217, 6.346], [3.886, 8.082, 8.662], [10.216, 5.415, 12.817], [8.789, 9.287, 12.738], [9.229, 6.197, 13.843], [9.985, 0.231, 10.177], [5.192, 3.867, 10.306], [4.447, 2.524, 8.073], [1.002, 2.716, 5.309], [1.957, 2.714, 12.464], [6.0, 1.294, 10.274], [8.086, 0.843, 8.032], [1.318, 7.736, 9.688], [3.244, 1.565, 8.602], [6.092, 9.52, 7.878], [9.371, 4.331, 11.997], [9.304, 9.105, 8.081], [6.905, 5.936, 6.075], [1.547, 9.244, 5.913], [5.449, 5.414, 8.325], [9.769, 4.477, 8.542], [0.288, 3.91, 7.442], [2.596, 6.413, 6.036], [6.665, 8.848, 14.54], [10.462, 9.365, 5.634], [3.021, 0.233, 11.992], [6.982, 0.121, 7.048], [0.914, 4.752, 13.735], [0.365, 6.504, 11.838], [2.14, 1.703, 5.924], [7.238, 3.007, 11.672], [3.735, 6.534, 11.643], [4.805, 9.402, 8.849], [7.857, 9.764, 5.98], [8.962, 3.441, 9.521], [5.105, 6.463, 10.777], [8.753, 5.523, 7.852], [1.642, 5.239, 5.438], [3.067, 1.811, 11.714], [5.622, 3.816, 6.173], [9.032, 7.354, 6.017], [8.516, 5.862, 6.288], [6.393, 10.345, 10.89], [4.952, 2.414, 6.522], [2.492, 9.29, 12.458], [9.152, 8.893, 6.446], [4.192, 6.049, 6.016], [2.104, 0.169, 5.372], [2.278, 7.878, 5.331], [9.487, 4.816, 5.427], [2.851, 1.975, 10.109], [0.934, 9.152, 12.042], [5.515, 5.344, 6.689], [2.284, 7.912, 8.413], [5.224, 9.372, 10.401], [2.138, 6.531, 7.591], [2.01, 1.713, 7.56], [8.822, 10.286, 9.098], [1.125, 6.297, 10.421], [8.246, 4.019, 10.886], [5.739, 2.633, 11.154], [3.814, 0.082, 8.44], [1.738, 9.137, 7.516], [0.222, 5.303, 9.562], [7.721, 9.78, 10.178], [2.608, 5.738, 10.743], [3.286, 8.09, 11.757], [7.54, 9.9, 13.616], [0.465, 4.179, 5.852], [3.65, 2.209, 5.574], [4.682, 8.802, 18.308], [7.631, 10.424, 23.52], [2.383, 3.413, 23.537], [7.562, 8.795, 19.388], [2.383, 10.418, 23.525], [4.826, 6.91, 23.586], [2.909, 8.812, 19.478], [6.255, 3.413, 22.045], [10.07, 3.417, 23.583], [7.63, 3.42, 23.513], [1.01, 10.418, 22.053], [10.072, 6.92, 23.577], [1.159, 3.46, 19.921], [1.083, 7.401, 15.261], [3.711, 0.296, 19.323], [3.536, 10.648, 16.498], [4.794, 6.865, 17.614], [7.349, 5.106, 19.244], [2.382, 6.92, 23.535], [4.826, 3.408, 23.581], [1.012, 3.419, 22.062], [2.814, 5.023, 19.564], [6.943, 3.349, 20.004], [10.395, 5.168, 21.768], [5.173, 0.268, 17.917], [2.419, 8.666, 21.573], [0.353, 10.185, 16.352], [6.392, 10.421, 19.872], [1.818, 1.281, 14.794], [7.667, 8.667, 21.568], [10.375, 10.151, 18.395], [10.394, 8.669, 21.762], [1.17, 6.842, 20.027], [2.422, 5.17, 21.58], [8.925, 8.668, 23.15], [3.675, 1.66, 23.158], [7.824, 1.562, 19.414], [6.704, 6.983, 19.84], [7.669, 5.176, 21.564], [2.417, 1.874, 19.52], [4.826, 10.41, 23.584], [8.89, 10.303, 19.754], [10.072, 10.418, 23.576], [8.922, 1.668, 23.147], [7.666, 1.669, 21.562], [9.547, 1.647, 18.219], [7.067, 9.612, 17.435], [10.394, 1.671, 21.763], [5.139, 1.661, 21.762], [3.611, 6.904, 19.356], [8.143, 0.473, 14.682], [5.144, 5.164, 21.77], [3.674, 8.66, 23.159], [6.681, 7.069, 16.981], [2.201, 9.059, 15.911], [8.922, 5.168, 23.15], [10.05, 0.91, 14.945], [6.256, 10.414, 22.051], [3.731, 3.259, 19.591], [6.584, 1.62, 17.964], [9.964, 5.722, 16.59], [2.419, 1.673, 21.574], [5.142, 8.662, 21.768], [9.372, 8.266, 18.501], [7.632, 6.919, 23.529], [9.327, 5.261, 18.987], [1.013, 6.919, 22.058], [6.261, 6.914, 22.056], [3.678, 5.161, 23.164], [10.647, 6.667, 18.378], [3.499, 7.558, 16.262], [10.351, 2.839, 15.252], [5.119, 5.046, 18.643], [10.496, 3.614, 17.517], [10.323, 0.992, 13.011], [9.008, 8.275, 15.738], [3.853, 5.906, 13.102], [1.536, 8.621, 18.014], [5.443, 3.927, 17.203], [2.656, 9.191, 14.054], [1.78, 2.058, 17.568], [4.555, 2.304, 12.207], [1.222, 10.455, 19.861], [1.666, 5.241, 17.931], [6.509, 10.465, 12.496], [7.365, 5.286, 10.356], [9.921, 6.859, 15.283], [4.522, 2.383, 16.912], [1.38, 3.009, 14.098], [2.893, 1.872, 16.165], [7.317, 8.44, 16.12], [4.66, 5.184, 16.218], [2.887, 5.779, 14.943], [2.618, 3.523, 15.314], [7.179, 4.188, 17.398], [10.07, 10.183, 11.873]]}, "run_times": ["melt and quench of 2 cells with the learned potential PET-MAD, 64 runs (167 atoms): 2,115 to 6,260 s each on 4 vCPUs (AMD EPYC, Intel Xeon).", "r²SCAN relaxation in VASP, 127 runs (167 atoms): 898 to 16,058 s each on 16 vCPUs (AMD EPYC, Intel Xeon).", "HSE06 single point in VASP, 4 runs (167 atoms): 1,691 to 2,529 s each on 16 vCPUs (AMD EPYC).", "r²SCAN relaxation in VASP, with no result as it passed its time limit: 24,004 s on 16 vCPUs (AMD EPYC)."]}